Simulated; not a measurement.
{"formula": "Rb3Al2(PO4)3", "space_group": "Cmc2_1", "property": "piezoelectric response", "method": {"name": "r²SCAN, from the Berry phases and stresses of strained cells, the Born charges and the vibrations at Γ, at 0 K", "program": "dft", "known_error": "In our tests of r²SCAN on three crystals like wurtzite, d₃₃ was 2 to 20% from the measured one, and a soft crystal's coefficients, or those whose electrons' and atoms' parts largely cancel, can be much further off."}, "notes": ["The coefficients are the independent ones of one domain, in Voigt's notation, with x along a and y in the plane of a and b. e is for a held strain, and d for a free crystal. Both change sign in the inverted crystal.", "The remaining notes are on the crystal's structure and ground state.", "A real form can lie above another if it is made at high pressure or temperature. DFT can also misrank two forms, as r²SCAN puts rutile above anatase, and hcp Co above bcc.", "The gap in r²SCAN is typically 20 to 30% too narrow, by our tests."], "caution": "Some of these results are doubtful; see the notes after them.", "structure": {"cell": {"a": 17.154, "b": 8.56, "c": 8.904}, "sites": [["Rb", "4a", 0, 0.1457, 0], ["Rb", "8b", 0.1137, 0.4482, 0.307], ["Al", "8b", 0.1675, 0.1565, 0.6539], ["P", "4a", 0, 0.2704, 0.5912], ["P", "8b", 0.2053, 0.1687, 0.9912], ["O", "4a", 0, 0.1938, 0.4387], ["O", "4a", 0, 0.4468, 0.5887], ["O", "8b", 0.0713, 0.2108, 0.6893], ["O", "8b", 0.1541, 0.3068, 0.0186], ["O", "8b", 0.1688, 0.0195, 0.059], ["O", "8b", 0.2111, 0.3115, 0.5561], ["O", "8b", 0.2181, 0.1332, 0.8221]], "relaxed_in": "r²SCAN", "starting_structure": "a measured one from the Crystallography Open Database"}, "values": {"largest_longitudinal_e_C_per_m2": null, "largest_longitudinal_d_pC_per_N": null, "largest_shear_d_pC_per_N": null, "size_of_hydrostatic_d_pC_per_N": null, "largest_longitudinal_g_mV_m_per_N": null, "largest_thickness_coupling_k2_percent": null, "largest_shear_thickness_coupling_k2_percent": null, "largest_clamped_film_e31f_C_per_m2": null, "largest_harvesting_figure_GPa": null, "e_C_per_m2": null, "d_pC_per_N": null}, "ground_state": {"method": "r²SCAN", "program": "dft", "energy_above_hull_meV_per_atom": 6, "magnetic_order": "none"}, "notes_on_the_results": {"notes": ["The numbers that follow are only as calculated, and are too unsure to count as results. A small error in the forces would change the coefficients e by more than a quarter, mostly through the vibration at 21 cm⁻¹. That vibration's kinetic energy is 93% O.", "Piezoelectric stress coefficients, with x along a and y in the plane of a and b: e₁₅ = −0.06, e₂₄ = −0.18, e₃₁ = 0.05, e₃₂ = −0.06 and e₃₃ = −0.15 C/m². Strain coefficients, for a free crystal, as calculated but too unsure to count: d₁₅ = −2.9, d₂₄ = −12.2, d₃₁ = 1.0, d₃₂ = −1.3 and d₃₃ = −1.6 pC/N.", "Elastic constants, with the atoms free and no field: C₁₁ = 112, C₁₂ = 21.0, C₁₃ = 22.3, C₂₂ = 32.7, C₂₃ = 24.9, C₃₃ = 83.0, C₄₄ = 14.7, C₅₅ = 19.8 and C₆₆ = 23.1 GPa.", "The longitudinal e is largest in size along (x, y, z) = (0.00, 0.70, 0.72), at −0.20 C/m². Of that, +0.04 comes from the electrons with the atoms held, and −0.24 from the atoms' shifts.", "The coupling k² of a plate's longitudinal thickness vibration is too unsure to count as a result, since a strain or a vibration is so soft that a small error in its stiffness would change it by more than a quarter. A shear thickness vibration's k² is too unsure to count as a result, since a small error in the forces would change it by more than a quarter.", "A clamped film's transverse coefficient e₃₁,f is too unsure to count as a result, since a small error in the forces would change it by more than a quarter.", "The strain coefficients d are too unsure to count one by one, since together they would change by more than a quarter with C₁₁, C₂₂, … C₆₆ each 1 GPa stiffer and the vibrations stiffer by their likely error. Most of that change comes from the vibrations, the lowest of which is at 21 cm⁻¹. So stiffened, the largest longitudinal d would be 2.7 pC/N, a plate's largest voltage coefficient g would be 55.6 mV m/N and the largest shear coefficient would be 4.7 pC/N. The hydrostatic coefficient, which is the polarisation that an equal pressure on all sides gives, is less sensitive, and is 1.9 pC/N in size. For a field along the polar axis, in whichever sense gives the larger result, the least of the three principal strain coefficients is −1.0 pC/N.", "Those oversensitive figures came out as follows: the longitudinal k² 1.6%, the shear k² 4.3%, e₃₁,f 0.20 C/m², e₃₁,f²/ε 0.8 GPa, the largest longitudinal d 5.5 pC/N, a plate's largest g 109.6 mV m/N and the largest shear coefficient 12.2 pC/N.", "The lowest vibration at Γ, at 21 cm⁻¹, is too near zero to tell whether the crystal would distort.", "The remaining notes are on the crystal's structure and ground state.", "The crystal lies 6 meV per atom above another structure of this formula, one built by analogy with a form of Tl₃Al₂P₃O₁₂, in space group Pnma."]}, "run_times": {"this_property": ["r²SCAN DFPT Γ-point phonons, permittivity and Born charges with their ground state (40 atoms, 3×3×3 k-mesh, further k-points of its own for the field's response): 3.6 min on 16 vCPUs (Intel Xeon).", "r²SCAN single point with Berry-phase polarisation (40 atoms, 3×3×3 k-mesh): 75 s on 4 vCPUs (Intel Xeon).", "r²SCAN single point with Berry-phase polarisation, 6 runs (40 atoms, 3×3×3 k-mesh): 15 to 29 s each on 16 vCPUs (Intel Xeon), summing to 2.3 min.", "Together these used 99 vCPU-minutes."]}}